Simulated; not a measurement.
{"film": "amorphous In–Zn oxide (In:Zn = 5:1)", "defect": "a doubly ionised oxygen vacancy", "series": "Oxygen vacancies in whole cells of amorphous In–Ga–Zn oxides, from film to film", "method": "Plane-wave PAW DFT in our DFT code, at the one k-point (¼, ¼, ¼) and at the film's own fixed lattice. r²SCAN found the structures, with the middle of a smooth cutoff at 330 eV in the searches and then at 540 eV. HSE06, DD-PBE0 and HISS are single points at those structures, at 510 eV. DD-PBE0 has 1/ε∞ = 0.244 of exact exchange, by the film's calculated ε∞, and HISS is a double range-separated hybrid. An even number of electrons was relaxed without spin, and then tested for a lower magnetic state in r²SCAN, but not in the hybrids. \"HSE06, relaxed\" has each structure converged again in HSE06. The search alone was at the k-point (½, ½, ½). A site is named by the metals about its O in the perfect film. A vacancy's site is the O's place that is left over when all O are matched to those by the least movement. The vacancy was relaxed at every O, and again with each near O halfway into it. Further starts came from a learned potential, which relaxed nine hard shakes at every O, and annealed the 16 lowest sites for 16 ps at up to 900 K. The neutral vacancy was relaxed at every O and about the lowest ionised forms, with metals drawn together, but had no anneal of its own, which may raise the level. A neutral form counts only if it keeps its electrons, though one that gives them to the conduction band may lie lower. A minimum or a hop wasn't kept if its atoms that move over 0.5 Å (16 or more, for a neutral form) form a chain across the cell, and so join their own images. A glass can relax for good when it's disturbed. So at low or limiting minima the defect was undone and the film relaxed, and any gain of over 0.05 eV was added back there, and at each minimum that is nearer to that film than to the first. That test can miss a gain, so a low site may still owe some of its depth to one. It can also find a gain that a form hadn't taken, which puts that form too high. A vacancy's O was put back in its own place and in other holes, 24 of them for the lowest sites. A minimum's chain across the cell was counted from the first film. But once the search had ended, up to two refused minima of charge +2 were tested further, if they lay over 0.05 eV under the lowest and had no chain as counted from a film that had relaxed for good. Each was kept if it stayed that low after more tests for a gain, and also after allowing for its change against plain vacancies in a cell four times as large. A gain that those tests found was also added back at any kept minimum that is nearer to its film than to every earlier one. The table's energies are r²SCAN single points at 540 eV on the search's structures. An O's lowest minimum may also be one that the search for hops came upon, and the low sites were searched hardest. The cell's lowest were relaxed again at 540 eV. A linear fit of ours, of the hybrids' energies to interatomic distances, then picked any further minima of charge +2 that a hybrid might put under the lowest, and up to three of those were converged too. One was passed over if it lay in another relaxed film, or if its own or a neighbour's undoing showed a gain in r²SCAN, or by that fit one of over half its depth in a hybrid. No value is the fit's. A formation energy has the Fermi level at the same method's conduction edge, with the atoms at rest, counts O from ½O₂ and H from ½H₂, and has Kumagai and Oba's correction for a charge's images, as the mean over the cell's converged structures at that charge. The level is the Fermi level at which the lowest forms that were found at the two charges tie, wherever they lie in the cell. It's counted from that edge, so one in the gap is negative. Lengths, charges and harmonic wavenumbers are r²SCAN's. In, Ga and Zn count as bonded to O within 2.65, 2.35 and 2.5 Å, and to H within 2.45, 2.2 and 2.25. A bond to O is broken or made if it passes that by 0.15 Å on both sides.", "film's_making": "The film is modelled by 7 cubic, periodic and stoichiometric cells of 174 atoms, with no surface and no hydrogen of their own. A learned potential cooled each from a melt, at 30 K/ps from 1,900 to 700 K, at no pressure. Most compositions were cooled more slowly, but those like this one then tend to crystallise. 1 more of this film's cells was dropped for beginning to crystallise. r²SCAN relaxed the cells to zero pressure, though a cube keeps a shear stress of about 1 GPa, and aged them: it put a vacancy (neutral, and +2) or a proton at each O, or a hydride beside each metal atom, relaxed, undid that and relaxed again, and kept any form that was over 0.04 eV lower with no O–O or metal–metal bond. A wider search can still find lower ones. A sputtered or ALD film isn't made so, and its structure may differ.", "known_errors": "In six cells of different compositions, r²SCAN's search for the ionised vacancy went on with more starts at every O, about 65% more hops and a longer anneal at 1,000 K, which lowered the lowest site in two, by 0.05 and 0.15 eV (2 and 10% of the long-range barrier). None of those cells was of lowered density. A minimum that is nearer to several relaxed films than to the first takes the greatest of their gains, which may be too much. At the search's own sites every method takes r²SCAN's gain, which the lowest has in about a third of the cells. Some of a site's depth in a hybrid may be a gain of the film's that r²SCAN lacks. The remaining tests were of defects at single sites in such films. Forms in five compositions were relaxed again in cells eight times as large, in r²SCAN at the lower cutoff and with no new search. Some bare vacancies then gave their electrons to the band, and fell by 0.4 to 1.5 eV (30% of r²SCAN's gap or more), so the small cell can hold forms that a film wouldn't. They were all three neutral ones whose filled level lay within 0.3 eV of the conduction edge, three of 13 from there to 0.7, and seven of nine at +1 within 0.6, but none of 13 deeper forms. With electrons kept at the defect, 39 levels moved by 0.05 eV (root mean square; 4% of that gap), and 81 formation energies by 0.06, but 20 others, in which more than five atoms move over 0.5 Å, by 0.18 (15%). At the same structures, 16 r²SCAN levels differed in VASP by 0.04 eV, and 40 formation energies by 0.07 (root mean squares; 3 and 5% of the gap). From each method's conduction edge, 29 levels lay on average 0.57 eV higher in r²SCAN than in the RPA with G₀W₀'s edge, and 0.40 higher in HSE06 (19 and 14% of G₀W₀'s gap). DD-PBE0's and HISS's differed from the RPA's by 2 and 5% of it (root mean squares), though their gaps are 17% wider.", "lab_check": "We found no measured thermodynamic level or formation energy of this defect in an amorphous film, so those and their trends with composition are unchecked. In crystalline ZnO, each method makes the vacancy deep, with no stable +1 charge, as is observed. Its filled level's depth there was 32% (1.0 eV) less than its absorption peak's energy in HSE06, which misses our bar of 0.8 eV, and 9 to 11% less in DD-PBE0 and HISS. With no bar set, 53 neutral vacancies' filled levels in amorphous InGaZnO₄ were compared with the mean optical depths of states in two sorts of transistor, which were put down to vacancies only by comparison with DFT. On average HSE06's were 17 and 31% too shallow, DD-PBE0's 36 and 13% too deep, and HISS's within 15%. HSE06's gap of amorphous InGaZnO₄ is 21% under measured ones, and DD-PBE0's and HISS's are 8 to 9% over.", "cell": {"name": "cell 7", "atoms": "In60 Zn12 O102", "side_Å": 13.26, "film's_density_g/cm³": 6.63, "defects_per_cm³": "4e+20"}, "table_in_r²SCAN": {"columns": "the O that was taken out and its metals; after a plain relaxation, the O whose place is vacant, the furthest move of an atom in Å and the energy; and the energy of the lowest minimum that was found with the first O's place vacant. Energies are in eV, over the table's lowest.", "rows": ["72 In3 72 0.5 2.29 1.96", "73 In3 73 1.3 1.96 1.96", "74 In3 167 1.9 0.51 1.14", "75 In4 75 0.8 1.64 1.52", "76 In2Zn2 76 1.0 1.76 1.76", "77 In3Zn 77 0.4 1.85 1.85", "78 In2Zn 78 1.0 2.33 2.33", "79 In3Zn 163 2.3 1.24 none", "80 In3Zn 80 0.4 1.93 1.93", "81 In3Zn 81 0.8 1.25 0.77", "82 In3 88 1.6 0.75 1.01", "83 In4 83 0.8 1.27 1.03", "84 In4 128 2.0 0.95 1.10", "85 In3 103 2.3 0.99 none", "86 In4 86 1.3 0.66 0.33", "87 In3Zn 126 1.9 0.80 0.54", "88 In2Zn 88 1.3 0.75 0.75", "89 In4 89 1.3 1.44 0.74", "90 In4 90 1.4 2.13 2.13", "91 In3Zn 91 0.6 2.07 2.07", "92 In4 92 0.7 1.65 1.65", "93 In3Zn 124 1.9 1.06 none", "94 In3Zn 94 1.4 0.74 0.48", "95 In3Zn 95 1.1 2.15 2.15", "96 In3 96 0.9 1.14 1.14", "97 In3 97 1.2 1.80 1.76", "98 In4 86 2.8 0.66 none", "99 In3Zn 99 1.1 1.40 1.33", "100 In3Zn 100 0.7 2.16 2.16", "101 In3 101 1.1 1.28 0.93", "102 In2Zn2 102 1.0 2.06 2.06", "103 InZn2 103 0.7 1.46 0.99", "104 In3Zn 104 0.9 1.05 0.41", "105 In4 105 0.6 3.04 3.04", "106 In2Zn 106 0.6 1.35 1.35", "107 In2Zn2 106 2.5 1.35 2.21", "108 In4 108 1.4 0.95 0.94", "109 In3Zn 159 1.5 0.79 1.02", "110 In3 110 0.6 3.16 3.16", "111 In4 111 0.8 2.31 2.31", "112 In3 112 0.7 2.33 2.33", "113 In3Zn 113 1.0 0.44 0.33", "114 In4 123 2.4 0.85 2.02", "115 In3Zn 123 2.6 0.85 2.83", "116 In3 116 1.4 1.42 1.42", "117 In4 117 0.8 2.38 2.38", "118 In4 118 0.9 1.61 1.36", "119 In3Zn 119 1.2 0.91 0.89", "120 In3 120 0.6 0.86 0.78", "121 In4 121 0.7 2.63 2.60", "122 In4 122 0.7 1.55 1.55", "123 In4 123 0.7 0.85 0.85", "124 In3Zn 124 0.9 1.10 1.06", "125 In3 113 1.6 0.44 0.80", "126 In3Zn 126 0.7 1.05 0.00", "127 In4 127 1.1 1.12 1.12", "128 In3Zn 128 0.7 0.44 0.20", "129 In4 120 2.0 0.78 none", "130 In4 86 2.5 0.66 none", "131 In4 131 1.6 2.04 2.04", "132 In2Zn2 132 1.5 1.10 1.10", "133 In4 133 0.9 1.42 0.47", "134 In4 134 1.6 1.23 1.22", "135 In4 135 1.1 1.63 1.63", "136 In3 136 0.9 1.97 1.59", "137 In3 137 0.6 1.15 1.15", "138 In4 138 1.2 1.99 1.99", "139 In3Zn 139 0.9 0.96 0.64", "140 In4 140 1.1 1.27 1.03", "141 In3 141 1.2 1.72 1.63", "142 In4 142 0.6 1.50 1.46", "143 In4 162 2.9 2.40 2.08", "144 In2Zn2 144 1.4 0.72 0.61", "145 In3 145 0.9 0.95 0.29", "146 In4 146 0.3 1.12 1.12", "147 In2Zn2 147 0.8 2.20 2.04", "148 In3 148 0.8 1.72 1.30", "149 In2Zn2 149 0.7 0.88 0.82", "150 In2Zn2 150 0.5 1.80 1.80", "151 In4 151 1.6 1.55 1.55", "152 InZn2 152 0.7 0.60 0.50", "153 In4 153 0.7 1.68 1.25", "154 In3Zn 154 0.6 1.14 0.85", "155 In3Zn 119 1.4 0.91 0.67", "156 In2Zn 88 3.4 0.75 1.76", "157 In3Zn 157 1.3 1.46 0.40", "158 In2Zn 152 2.7 0.60 none", "159 In3Zn 159 1.1 1.06 0.79", "160 In4 160 1.0 1.50 1.50", "161 In4 161 1.4 1.07 0.92", "162 In4 162 1.2 2.40 2.40", "163 In2Zn 170 1.9 0.36 0.62", "164 In3 164 1.6 0.33 0.10", "165 In4 165 1.0 1.83 1.83", "166 In4 166 1.4 1.58 1.58", "167 In3Zn 167 0.6 0.75 0.38", "168 In3Zn 168 0.8 0.89 0.89", "169 In4 169 0.4 2.04 2.04", "170 In4 170 0.9 0.94 0.27", "171 In3 171 0.8 2.22 2.21", "172 In3 172 0.9 1.02 0.86", "173 In3 173 0.9 1.61 1.61"], "after_a_plain_relaxation": {"mean_eV": 1.38, "standard_deviation_eV": 0.61, "mean_by_metals_eV": {"In2Zn": "1.02 at 6 sites", "In3Zn": "1.17 at 26 sites", "In3": "1.44 at 22 sites", "In2Zn2": "1.48 at 8 sites", "In4": "1.53 at 38 sites"}}}, "cell's_gap_eV": {"r²SCAN": 0.7, "HSE06": 1.76, "DD-PBE0": 2.39, "HISS": 2.64, "HSE06, relaxed": 1.83}, "lowest_at_charge_+2": [{"site": "O 126 (In3Zn)", "its_metals_in_the_perfect_film_(and_how_many_O_each_has)": "Zn at 2.00 Å (5 O), In at 2.12 Å (5 O), In at 2.32 Å (6 O), In at 2.42 Å (5 O)", "film's_change": {"furthest_move": "O by 2.25 Å", "move_over_0.5_Å": "19 O, 2 In and 2 Zn", "bonds_broken": "7 In–O and 4 Zn–O", "bonds_made": "12 In–O and 5 Zn–O"}, "atoms_within_3.5_Å_xyz": "O 0.53 1.86 -0.14; O 1.61 -0.93 0.62; In -0.37 -1.57 1.36; O -0.05 -0.61 -2.36; Zn 2.01 1.09 0.94; In -0.90 1.35 -2.02; In 1.53 -1.63 -1.36; O -2.42 -1.28 0.99; O 0.11 -2.93 -0.22; O -1.86 1.87 1.97; O -0.25 -0.52 3.30", "formation_energy_eV": {"r²SCAN": 0.7}, "notes": ["Here or in a minimum beside it the film itself has relaxed for good, for which 0.49 eV, from the search, was added to every method's energy."]}, {"site": "O 164 (In3)", "its_metals_in_the_perfect_film_(and_how_many_O_each_has)": "In at 2.02 Å (5 O), In at 2.11 Å (6 O), In at 2.16 Å (6 O)", "film's_change": {"furthest_move": "O by 1.65 Å", "move_over_0.5_Å": "6 O, 2 Zn and 2 In", "bonds_broken": "3 In–O and 4 Zn–O", "bonds_made": "5 In–O and 1 Zn–O"}, "atoms_within_3.5_Å_xyz": "O 1.51 -0.45 0.72; In 0.75 1.39 1.09; O -1.28 0.84 1.54; In 1.01 -1.58 -1.11; In -1.91 -1.09 1.15; O -0.59 -2.47 0.17; O -0.52 -0.90 -2.42; O 1.58 2.24 -0.76; O -2.96 -0.72 -0.68; O -1.76 2.66 -1.17", "formation_energy_eV": {"r²SCAN": 0.8, "HSE06": 0.99, "DD-PBE0": 1.55, "HISS": 2.07, "HSE06, relaxed": 1.08}}], "lowest_at_charge_0,_from_243_starts": [{"site": "O 157 (In3Zn)", "trapped_electrons": {"of_the_highest_filled_level": "In with 4 O has 18% (and gains 0.57 e), In with 4 O has 17% (and gains 0.47 e)", "closest_of_those_metals": "In–In at 2.84 Å, against 3.50 in the perfect film"}, "film's_change": {"furthest_move": "Zn by 1.28 Å", "move_over_0.5_Å": "1 Zn and 1 O", "bonds_made": "2 In–O and 1 Zn–O"}, "atoms_within_3.5_Å_xyz": "In 0.07 0.10 1.88; In 0.59 -1.86 -0.10; O -1.57 0.97 0.82; In -2.57 -0.28 -0.44; O -1.48 -2.00 -1.08; O 1.47 -1.19 -1.95; Zn 0.72 2.37 -2.17; O 0.65 2.03 2.63; In -1.67 2.98 0.48; O 3.34 -0.86 0.52", "formation_energy_eV": {"r²SCAN": 2.82, "HSE06": 2.55, "DD-PBE0": 2.57, "HISS": 2.89, "HSE06, relaxed": 2.54}}, {"site": "O 141 (In3)", "trapped_electrons": {"of_the_highest_filled_level": "In with 3 O has 20% (and gains 0.70 e), In with 4 O has 13% (and gains 0.39 e)", "closest_of_those_metals": "In–In at 2.90 Å, against 3.82 in the perfect film"}, "film's_change": {"furthest_move": "Zn by 1.19 Å", "move_over_0.5_Å": "2 Zn, 6 O and 3 In", "bonds_broken": "4 In–O and 3 Zn–O", "bonds_made": "4 In–O and 3 Zn–O"}, "atoms_within_3.5_Å_xyz": "In -0.37 -1.32 0.28; In -0.83 1.52 -0.03; O 0.05 0.78 -1.91; In 2.07 0.88 -1.55; O 0.18 -1.79 2.31; O 2.87 -1.03 -0.57; O 0.38 -3.10 -0.59; O -2.68 1.41 -1.11; O -2.30 -2.17 -0.83; O 0.19 3.30 -0.22; O 0.38 1.77 2.84; O 2.81 1.96 0.15", "formation_energy_eV": {"r²SCAN": 2.85, "HSE06": 2.53, "DD-PBE0": 2.55, "HISS": 2.89, "HSE06, relaxed": 2.52}}], "level_(+2/0)_from_the_conduction_edge_eV": {"r²SCAN": 1.06, "HSE06": 0.83, "DD-PBE0": 0.56, "HISS": 0.48, "HSE06, relaxed": 0.79}, "methods_agree_on_its_sign": true, "notes": ["In the search, the defect was undone at 85 minima of charge +2, and gains of up to 0.82 eV were added back at 54 of all 517.", "Of the minima that the fit picked, 1 was passed over for a likely gain of the film's, which wasn't added back."], "run_times": ["rough r²SCAN relaxations of a search, in our DFT code, 90 runs (173 atoms): 56 to 797 s each on 8 vCPUs (AMD EPYC, Intel Xeon).", "relaxations with a learned potential, and not DFT, 2 runs (173 atoms): 91 to 95 s each on one shared H100.", "anneals by molecular dynamics, and relaxations with a learned potential, and not DFT, 2 runs (173 atoms): 151 to 246 s each on one shared H100.", "r²SCAN single points at the search's sites, with the search for lower states, in our DFT code, 7 runs (173 atoms): 14 to 96 s each on one H200.", "rough r²SCAN relaxations of a search, in our DFT code, 32 runs (173 to 174 atoms): 8 to 53 s each on one H200.", "r²SCAN relaxation and single point, in our DFT code, 11 runs (173 to 174 atoms): 12 to 21 s each on one H200.", "single points in HSE06, DD-PBE0, HISS, with the search for lower states, in our DFT code, 19 runs (173 to 174 atoms): 37 to 47 s each on one H200.", "HSE06 relaxation and single point, in our DFT code, 11 runs (173 to 174 atoms): 20 to 27 s each on one H200.", "single points in r²SCAN, HSE06, DD-PBE0, HISS, with the search for lower states, in our DFT code (174 atoms): 135 s on one H200.", "single points in HSE06, with the search for lower states, in our DFT code (174 atoms): 39 s on one H200.", "the whole cell's rough r²SCAN force constants, by finite differences, in our DFT code, 13 runs (173 atoms): 120 to 184 s each on one H200.", "r²SCAN saddle search and single point, in our DFT code, 8 runs (173 atoms): 12 to 20 s each on one H200.", "HSE06 saddle search and single point, in our DFT code, 7 runs (173 atoms): 29 to 63 s each on one H200.", "the molecule O₂ in each method, in our DFT code (2 atoms): 76 s on one H200.", "r²SCAN saddle search and single point, in our DFT code, 5 runs (173 atoms): 279 to 391 s each on 8 vCPUs (AMD EPYC, Intel Xeon).", "single points in HSE06, DD-PBE0, HISS, with the search for lower states, in our DFT code, 10 runs (173 atoms): 39 to 66 s each on one H100.", "HSE06 saddle search and single point, in our DFT code, 5 runs (173 atoms): 31 to 69 s each on one H100.", "the whole cell's rough r²SCAN force constants, by finite differences, in our DFT code, 8 runs (173 atoms): 129 to 164 s each on one H100.", "r²SCAN relaxation and single point, in our DFT code, 5 runs (173 atoms): 296 to 796 s each on 8 vCPUs (AMD EPYC, Intel Xeon).", "HSE06 relaxation and single point, in our DFT code, 5 runs (173 atoms): 23 to 30 s each on one H100."]}